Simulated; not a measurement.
{"formula": "C6H8CoO4", "space_group": "P2/c", "property": "magnetic ordering temperature, exchange couplings and magnons", "method": {"name": "r²SCAN+rVV10 fit to collinear orders' energies, with a classical Monte Carlo", "program": "The DFT code and UppASD 6.0.2", "known_error": "On insulators in our tests, it came within a quarter of the measured ordering temperature for 8 of 17, and was mostly too high."}, "notes": ["The couplings are from the energies of collinear orders, with the relaxed crystal held. 13 runs were made, in cells of up to 152 atoms. The k-meshes have 8 to 16 points.", "The Curie–Weiss temperature is much rougher than an ordering temperature, and can have the wrong sign where couplings compete.", "A coupling's neighbours are the number of such pairs that an atom of its first site has, on average.", "With the same couplings, quantum spins S would have mean-field and Curie–Weiss temperatures (S + 1)/S times as large as these classical ones.", "The remaining notes are on the crystal's structure and ground state.", "Without a U, the gap in r²SCAN+rVV10 of a compound with moments on an open d shell can be several times too narrow.", "r²SCAN+rVV10 can choose the wrong magnetic order, or give one to a crystal that really has none."], "caution": "Some of these results are doubtful; see the notes after them.", "structure": {"cell": {"a": 15.863, "b": 4.744, "c": 9.131, "beta": 89.26}, "sites": [["Co", "4g", 0.2442, 0.0373, 0.2944], ["H", "4g", -0.0036, 0.2803, 0.6229], ["H", "4g", 0.0646, 0.2648, 0.4713], ["H", "4g", 0.0625, 0.2452, 0.1911], ["H", "4g", 0.1323, 0.2802, 0.0453], ["H", "4g", 0.3619, 0.446, 0.4059], ["H", "4g", 0.4228, 0.1429, 0.3844], ["H", "4g", 0.442, 0.4189, 0.1289], ["H", "4g", 0.5011, 0.2708, 0.6179], ["C", "4g", 0.0309, 0.4119, 0.544], ["C", "4g", 0.0942, 0.4041, 0.1229], ["C", "4g", 0.1549, 0.4391, 0.7182], ["C", "4g", 0.3359, 0.1269, 0.5603], ["C", "4g", 0.3979, 0.2887, 0.4674], ["C", "4g", 0.4686, 0.4277, 0.5513], ["O", "4g", 0.1451, 0.1766, 0.7354], ["O", "4g", 0.2154, 0.4337, 0.2791], ["O", "4g", 0.2726, 0.0092, 0.5022], ["O", "4g", 0.3465, 0.1099, 0.697]], "relaxed_in": "r²SCAN+rVV10", "starting_structure": "a measured one from the Crystallography Open Database"}, "values": {"neel_temperature_K": 8.7, "mean_field_temperature_K": 23, "curie_weiss_temperature_K": -23, "model_keeps_the_order": true, "magnon_bandwidth_meV": 3.9, "fastest_magnon_speed_km_per_s": 2.3, "mean_spins_with_what_they_induce_μB": {"Co": 3.0}, "chief_couplings": [{"pair": "Co–Co", "distance_Å": 4.58, "neighbours": 2, "spins": "opposed", "J_meV": -2.15}, {"pair": "Co–Co", "distance_Å": 4.74, "neighbours": 2, "spins": "opposed", "J_meV": -0.79}, {"pair": "Co–Co", "distance_Å": 6.33, "neighbours": 2, "spins": "parallel", "J_meV": 0.0}, {"pair": "Co–Co", "distance_Å": 7.8, "neighbours": 1, "spins": "opposed", "J_meV": 0.0}]}, "ground_state": {"method": "r²SCAN+rVV10", "program": "dft", "energy_above_hull_meV_per_atom": 112, "magnetic_order": "antiferromagnetic"}, "notes_on_the_results": {"notes": ["They are fitted to E = −Σ J e·e over pairs of unit vectors, so a positive J favours parallel spins. There are 7 couplings, out to 9.0 Å, which take in those of longer bonds. Of the couplings, 3 are too small to tell from none, and taken as none. The fit has no separate term for one bond within that reach, at 6.84 Å, so its coupling is either missing or taken in by others. The fit misses the energies by 0.00 meV per spin, where those energies span 5.9 meV per spin.", "All of one atom's couplings add up to: Co +5.89 meV. In such a sum each counts as positive where it favours this order. In the model, parallel spins lie 5.9 meV per spin above this order, with the structure held.", "In the model this order is stable against every small turn, so no spiral, canting or other order lies lower.", "In one direction its order has next to no stiffness, since its layers or chains are hardly coupled or since couplings cancel, and a lone layer or chain of such spins never quite orders. So the Monte Carlo's figure is only an estimate: the temperature at which the order spreads across the finite sample that was simulated, or across one of its layers. Whether and where the real crystal orders would depend on its anisotropy and on quantum fluctuations, which are left out.", "The magnons are from linear spin-wave theory without anisotropy. The long waves' speed in the slowest direction couldn't be settled."]}, "run_times": {"this_property": ["r²SCAN+rVV10 single point, 13 runs (spin-polarised): from 17 s (76 atoms, 16 k-points) to 31 s (152 atoms, 8 k-points) on 16 vCPUs (AMD EPYC), summing to 5.0 min.", "UppASD, classical Heisenberg Monte Carlo temperature scan with the model's ground state and spin waves (8 spins and 28 couplings per cell, supercells of some thousands of spins): 51 s on 16 vCPUs (AMD EPYC).", "Together these used 94 vCPU-minutes."]}}